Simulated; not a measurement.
{"series": "A molecule breaks one of a surface atom's bonds (the proton's relay: none; the surface: Si(111), with one Cl on each top Si atom; the site: 1; the bond: to *Si (a back bond); the atom's end groups: Cl; the atom's bonds to the solid: 3)", "what_changes": "the etchant", "about": "These values are gathered from the members' own records, and the series may have further members that aren't given here. A pair of members is compared in the methods that have both. The methods disagree on it if two put it in opposite orders, each by more than any stated margin, and it's otherwise too close to tell if one is within that margin. Signs are counted likewise. A percentage is null where the mean size is within the margin. Agreement between methods doesn't show that they're right.", "quantities": [{"quantity": "the adsorption energy, in eV", "methods_and_checks": [{"for": ["F₂"], "about": "Plane-wave PAW DFT on slabs in VASP 6.6.1, with no zero-point terms. A learned potential proposed the structures, r²SCAN+rVV10 converged them, and any other method is a single point on those. Where 17 saddles from the same search were set against experiments, mostly for small molecules on silicon and metals, r²SCAN+rVV10's energy from the gas was off by 0.38 eV on average (70% of their mean size), and too low in 16. Against seven measured activation energies of eliminations from silanes, halodisilanes and germanes in the gas, r²SCAN+rVV10 with zero-point terms was off by 0.18 eV on average (8%), and missed our mark on the changes between like reactions (0.28 eV off, or about 100% of their mean size). On those molecules ωB97M-V (7%) and CCSD(T) (5%) met our marks. The highest step of one atom's removal didn't predict the measured activation energies of eight whole etches of Si and SiO₂, and missed our mark. Three of those, all by halogens or their atoms, had a stage for which no path to a stable product was found, and the other five were off by 0.8 eV on average (about 80%). These checks, and any counts of repeated searches, are from calculations in our DFT code, another code. The quickest 26 of 28 steps that were searched afresh in both codes had the same sort of outcome, though in one a search found only a part of the path. Their r²SCAN+rVV10 barriers and other energies differed by a mean 0.018 eV (under 2%), and by at most 0.05 eV but for two reaction energies (0.13 and 0.28 eV), whose searches probably found different products. The other 2 weren't compared. RPBE has no dispersion term, so can put a state that dispersion binds, as it does a large adsorbed molecule, far too high. The methods' agreement is therefore also counted without it."}, {"for": ["H₂O"], "about": "Plane-wave PAW DFT on slabs in VASP 6.6.1, with no zero-point terms. A learned potential proposed the structures, r²SCAN+rVV10 converged them, and any other method is a single point on those. Where 17 saddles from the same search were set against experiments, mostly for small molecules on silicon and metals, r²SCAN+rVV10's energy from the gas was off by 0.38 eV on average (70% of their mean size), and too low in 16. Against seven measured activation energies of eliminations from silanes, halodisilanes and germanes in the gas, r²SCAN+rVV10 with zero-point terms was off by 0.18 eV on average (8%), and missed our mark on the changes between like reactions (0.28 eV off, or about 100% of their mean size). On those molecules ωB97M-V (7%) and CCSD(T) (5%) met our marks. The highest step of one atom's removal didn't predict the measured activation energies of eight whole etches of Si and SiO₂, and missed our mark. Three of those, all by halogens or their atoms, had a stage for which no path to a stable product was found, and the other five were off by 0.8 eV on average (about 80%). These checks, and any counts of repeated searches, are from calculations in our DFT code, another code. The quickest 26 of 28 steps that were searched afresh in both codes had the same sort of outcome, though in one a search found only a part of the path. Their r²SCAN+rVV10 barriers and other energies differed by a mean 0.018 eV (under 2%), and by at most 0.05 eV but for two reaction energies (0.13 and 0.28 eV), whose searches probably found different products. The other 2 weren't compared. RPBE has no dispersion term, so can put a state that dispersion binds, as it does a large adsorbed molecule, far too high. The methods' agreement is therefore also counted without it. A value “on a cluster” is a hybrid's on the slab, corrected to the named method on a cluster that is cut from it, and so isn't independent of that hybrid's."}], "members": [{"member": "F₂", "note": "Its own record lists a doubt. In the surface after the step F74 lies 1.9 Å under Si46, where it may not get directly from the gas.", "r²SCAN+rVV10": -0.1, "HSE06-D3(BJ)": -0.03, "rev-vdW-DF2": -0.08, "RPBE": 0.06}, {"member": "H₂O", "r²SCAN+rVV10": -0.14, "CCSD(T) on a cluster": -0.09, "HSE06-D3(BJ)": -0.11, "rev-vdW-DF2": -0.1, "RPBE": 0.06, "ωB97M-V on a cluster": -0.1}], "agreement": {"margin": 0.03, "all methods but RPBE and CCSD(T) on a cluster and ωB97M-V on a cluster": {"on_each_member's_sign": {"agree": 1, "disagree": 0, "too_close_to_tell": 1}, "on_each_pair's_order": {"agree": 0, "disagree": 0, "too_close_to_tell": 1}}, "all methods": {"on_each_member's_sign": {"agree": 0, "disagree": 2}, "on_each_pair's_order": {"agree": 0, "disagree": 0, "too_close_to_tell": 1}}, "HSE06-D3(BJ) against r²SCAN+rVV10": {"on_each_member's_sign": {"agree": 1, "disagree": 0, "too_close_to_tell": 1}, "on_each_pair's_order": {"agree": 1, "disagree": 0}, "mean_difference": 0.05, "mean_absolute_difference_as_percent_of_the_mean_size": 41.7, "mean_absolute_difference_in_changes_between_members_as_percent_of_their_mean_size": 100.0}, "rev-vdW-DF2 against r²SCAN+rVV10": {"on_each_member's_sign": {"agree": 2, "disagree": 0}, "on_each_pair's_order": {"agree": 0, "disagree": 0, "too_close_to_tell": 1}, "mean_difference": 0.03, "mean_absolute_difference_as_percent_of_the_mean_size": 25.0, "mean_absolute_difference_in_changes_between_members_as_percent_of_their_mean_size": 50.0}, "RPBE against r²SCAN+rVV10": {"on_each_member's_sign": {"agree": 0, "disagree": 2}, "on_each_pair's_order": {"agree": 0, "disagree": 0, "too_close_to_tell": 1}, "mean_difference": 0.18, "mean_absolute_difference_as_percent_of_the_mean_size": 150.0, "mean_absolute_difference_in_changes_between_members_as_percent_of_their_mean_size": 100.0}}}, {"quantity": "the reaction energy, in eV", "methods_and_checks": [{"for": ["F₂"], "about": "Plane-wave PAW DFT on slabs in VASP 6.6.1, with no zero-point terms. A learned potential proposed the structures, r²SCAN+rVV10 converged them, and any other method is a single point on those. Where 17 saddles from the same search were set against experiments, mostly for small molecules on silicon and metals, r²SCAN+rVV10's energy from the gas was off by 0.38 eV on average (70% of their mean size), and too low in 16. Against seven measured activation energies of eliminations from silanes, halodisilanes and germanes in the gas, r²SCAN+rVV10 with zero-point terms was off by 0.18 eV on average (8%), and missed our mark on the changes between like reactions (0.28 eV off, or about 100% of their mean size). On those molecules ωB97M-V (7%) and CCSD(T) (5%) met our marks. The highest step of one atom's removal didn't predict the measured activation energies of eight whole etches of Si and SiO₂, and missed our mark. Three of those, all by halogens or their atoms, had a stage for which no path to a stable product was found, and the other five were off by 0.8 eV on average (about 80%). These checks, and any counts of repeated searches, are from calculations in our DFT code, another code. The quickest 26 of 28 steps that were searched afresh in both codes had the same sort of outcome, though in one a search found only a part of the path. Their r²SCAN+rVV10 barriers and other energies differed by a mean 0.018 eV (under 2%), and by at most 0.05 eV but for two reaction energies (0.13 and 0.28 eV), whose searches probably found different products. The other 2 weren't compared. RPBE has no dispersion term, so can put a state that dispersion binds, as it does a large adsorbed molecule, far too high. The methods' agreement is therefore also counted without it."}, {"for": ["H₂O"], "about": "Plane-wave PAW DFT on slabs in VASP 6.6.1, with no zero-point terms. A learned potential proposed the structures, r²SCAN+rVV10 converged them, and any other method is a single point on those. Where 17 saddles from the same search were set against experiments, mostly for small molecules on silicon and metals, r²SCAN+rVV10's energy from the gas was off by 0.38 eV on average (70% of their mean size), and too low in 16. Against seven measured activation energies of eliminations from silanes, halodisilanes and germanes in the gas, r²SCAN+rVV10 with zero-point terms was off by 0.18 eV on average (8%), and missed our mark on the changes between like reactions (0.28 eV off, or about 100% of their mean size). On those molecules ωB97M-V (7%) and CCSD(T) (5%) met our marks. The highest step of one atom's removal didn't predict the measured activation energies of eight whole etches of Si and SiO₂, and missed our mark. Three of those, all by halogens or their atoms, had a stage for which no path to a stable product was found, and the other five were off by 0.8 eV on average (about 80%). These checks, and any counts of repeated searches, are from calculations in our DFT code, another code. The quickest 26 of 28 steps that were searched afresh in both codes had the same sort of outcome, though in one a search found only a part of the path. Their r²SCAN+rVV10 barriers and other energies differed by a mean 0.018 eV (under 2%), and by at most 0.05 eV but for two reaction energies (0.13 and 0.28 eV), whose searches probably found different products. The other 2 weren't compared. RPBE has no dispersion term, so can put a state that dispersion binds, as it does a large adsorbed molecule, far too high. The methods' agreement is therefore also counted without it. A value “on a cluster” is a hybrid's on the slab, corrected to the named method on a cluster that is cut from it, and so isn't independent of that hybrid's."}], "members": [{"member": "F₂", "note": "Its own record lists a doubt. In the surface after the step F74 lies 1.9 Å under Si46, where it may not get directly from the gas.", "r²SCAN+rVV10": -6.15, "HSE06-D3(BJ)": -5.8, "rev-vdW-DF2": -5.8, "RPBE": -4.86}, {"member": "H₂O", "r²SCAN+rVV10": 0.4, "CCSD(T) on a cluster": 0.5, "HSE06-D3(BJ)": 0.56, "rev-vdW-DF2": 0.45, "RPBE": 1.23, "ωB97M-V on a cluster": 0.36}], "agreement": {"margin": 0.03, "all methods but RPBE and CCSD(T) on a cluster and ωB97M-V on a cluster": {"on_each_member's_sign": {"agree": 2, "disagree": 0}, "on_each_pair's_order": {"agree": 1, "disagree": 0}}, "all methods": {"on_each_member's_sign": {"agree": 2, "disagree": 0}, "on_each_pair's_order": {"agree": 1, "disagree": 0}}, "HSE06-D3(BJ) against r²SCAN+rVV10": {"on_each_member's_sign": {"agree": 2, "disagree": 0}, "on_each_pair's_order": {"agree": 1, "disagree": 0}, "mean_difference": 0.255, "mean_absolute_difference_as_percent_of_the_mean_size": 7.8, "mean_absolute_difference_in_changes_between_members_as_percent_of_their_mean_size": 2.9}, "rev-vdW-DF2 against r²SCAN+rVV10": {"on_each_member's_sign": {"agree": 2, "disagree": 0}, "on_each_pair's_order": {"agree": 1, "disagree": 0}, "mean_difference": 0.2, "mean_absolute_difference_as_percent_of_the_mean_size": 6.1, "mean_absolute_difference_in_changes_between_members_as_percent_of_their_mean_size": 4.6}, "RPBE against r²SCAN+rVV10": {"on_each_member's_sign": {"agree": 2, "disagree": 0}, "on_each_pair's_order": {"agree": 1, "disagree": 0}, "mean_difference": 1.06, "mean_absolute_difference_as_percent_of_the_mean_size": 32.4, "mean_absolute_difference_in_changes_between_members_as_percent_of_their_mean_size": 7.0}}}]}